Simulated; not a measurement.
{"title": "Electromigration: the electrons' wind on dissolved Cr as it jumps into a vacancy of Nb", "method": "Plane-wave PAW DFT, at 570 eV with a Fermi–Dirac smearing of 0.1 eV and no spin–orbit coupling, in a cell of 64 sites at the cold lattice. r²SCAN relaxed this named jump's ends, from shaken starts, and its path, by a nudged elastic band of five images, and searched its start and top for lower electronic states. Other routes through the crystal weren't searched here. On a spline through that band, and with no further relaxation, 19 images (half of them by symmetry) gave self-consistent Hamiltonians on 5×5×5 k-points, which the program projected on s, p and d orbitals on 2×2×2. The highest energy is that of a parabola through the top three. The wind is from our own script, and not from that program. It sets each Hamiltonian into the infinite crystal, solves for the scattered waves at the Fermi level (broadened by 0.06 eV) to all orders, fills them as a current would with one relaxation time for all, in both spins, and sums their work on the atom and its yielding neighbours. Between images it interpolates the Hamiltonians by a cubic, and takes more points of that wherever the force peaks. PBEsol and RPBE take the same path, scaled to each one's own volume of the crystal, and start from the same spin state. This is a jump in the bulk, whereas atoms in a thin line mostly move along its boundaries and faces.", "our tests": "From cells of 64 sites to ones of 108 or 125, r²SCAN's K changed by 1 to 11% for the own atoms of Al, Cu and Mo, by 9 µΩ·cm (over half of a value near zero) for Rh's, and by 40% for Ni in NiAl. From about 100 sites to twice as many, it changed by 7% for that jump and by 4% for one of Al in CuAl2. Twice as many images changed it by 2% or less for Mn in Cu and Nb in Al3Nb, by 3 and 12 µΩ·cm (17% and nearly all, of values near zero) for Ir in IrAl and Rh in RhSi, and by 6 to 48% for Co in Cu, Rh, Ir, W and Co2Si, whose electronic state seems to switch on the way. A band of 11 images changed it by at most 5% in five crooked jumps, and twice the broadening raised Mo's by 11%. On unrelaxed jumps in PBEsol, a rough second route through the program's own linear response gave the force at the top within about 15% in Cu and Al and 35% in Mo. The single relaxation time is untested, and matters most where electrons and holes nearly cancel.", "lab check": "This method missed its lab check. Against 14 firmly measured effective charges times resistivities, nearly all in noble or simple metals, the main method had the wrong sign in 1 (sodium, whose cold cell distorted), and erred by a factor of 1.7 on average, with a wrong sign counted as tenfold. Against 14 less certain ones it had the wrong sign in 4, and the factor was 3.3. In transition metals its sign was wrong in 3 of 4. Most measurements include the direct force, and laboratories differ severalfold. We found none for Ru, Mo, Rh, Ir, W or a compound.", "host": {"formula": "Nb", "structure": "bcc", "space group": "Im-3m (229)", "a, b and c in r²SCAN, Å": [3.304, 3.304, 3.304]}, "jump": {"sites": "from the Nb site to another", "length, Å": 2.86, "in units of a, b and c": [0.5, 0.5, 0.5]}, "result": {"about": "K is the current's work over the whole jump, divided by the jump's length, the charge e and the current density. It's negative where the atom is pushed along the electrons' flow, towards the anode, and K over the metal's resistivity is the wind's part of this jump's effective charge Z*. The field's direct force isn't in it. An element's measured Z* combines all the jumps that carry it through the crystal, and a solute's also has the flow of vacancies around it.", "the wind's coefficient K, in µΩ·cm, for a current along the jump": {"r²SCAN": 56, "PBEsol": 67, "RPBE": 63}, "K with the Fermi level 0.05 eV lower and higher, in r²SCAN": [54, 58], "direction": "As calculated, with the current along the jump, the wind pushes it against the electrons' flow in each method, and their range is 18% of their mean. K's real sign may be the opposite, since this method often had the wrong sign against the few, uncertain measurements in transition metals.", "the size of its mean force at 10 MA/cm², in r²SCAN, eV/µm": 0.056, "the highest energy over the start, with no current, eV": {"r²SCAN": 0.89, "PBEsol": 0.92, "RPBE": 0.81}, "rates": {"about": "The common logarithm of (kT/h) exp(−E/kT), per second, for this jump once the vacancy is there, with the highest energy as E. The prefactor is assumed, so it may be a power of ten or two off. In our tests, larger cells changed such barriers by up to 7%, or by up to about 2.5 powers of ten at 105 °C.", "105 °C": {"r²SCAN": 1.0, "PBEsol": 0.6, "RPBE": 2.1}, "400 °C": {"r²SCAN": 6.5, "PBEsol": 6.3, "RPBE": 7.1}}}, "along the path, in r²SCAN": {"the atom's progress along the jump at each image, Å": [-0.02, 0.11, 0.24, 0.39, 0.56, 0.73, 0.91, 1.09, 1.26, 1.43, 1.6, 1.78, 1.95, 2.13, 2.31, 2.47, 2.62, 2.76, 2.88], "energy at each image, eV": [0.0, 0.03, 0.11, 0.23, 0.38, 0.55, 0.7, 0.81, 0.87, 0.89, 0.87, 0.81, 0.7, 0.55, 0.38, 0.23, 0.11, 0.03, 0.0], "K in each stretch between images, µΩ·cm": [-14, 1, 23, 52, 78, 90, 86, 77, 70, 70, 77, 86, 90, 78, 51, 23, 1, -14], "its nearest atoms in r²SCAN, Å": {"at the start": ["3 Nb at 2.84", "1 Nb at 2.85", "3 Nb at 2.87", "3 Nb at 3.19", "2 Nb at 3.27", "1 Nb at 3.28"], "at the top": ["6 Nb at 2.79"]}, "its moment at each image, μB": [3.0, 3.1, 3.1, 3.2, 3.2, 3.2, 3.2, 3.2, 3.2, 3.2, 3.2, 3.2, 3.2, 3.2, 3.2, 3.2, 3.1, 3.1, 3.0], "the whole defect's resistivity, µΩ·cm per at.%": {"by our script, with Ziman's formula, along the jump": {"at the start": 7.38, "at the middle image": 8.85}, "at the start, as a mean over directions": {"by that formula": 7.45, "by the program's own solver, in r²SCAN": 7.27}}}, "series": ["The electrons' wind on dissolved Cr in conductors for wiring", "The electrons' wind on atoms that jump 2.86 Å into a vacancy of Nb"], "structures, in r²SCAN": {"crystal": {"primitive vectors, Å": [[-1.6522, 1.6522, 1.6522], [1.6522, -1.6522, 1.6522], [1.6522, 1.6522, -1.6522]], "atoms, Å": ["Nb 0 0 0"], "supercell, in primitive vectors": [[4, 0, 0], [0, 4, 0], [0, 0, 4]]}, "the jump's two sites, Å": [[0.0, 0.0, 0.0], [1.6522, 1.6522, 1.6522]], "the atom and its nearest at the start, from its first site": ["Cr -0.011 -0.012 -0.01", "Nb -1.641 -1.64 1.644", "Nb 1.643 -1.64 -1.642", "Nb -1.641 1.64 -1.644", "Nb -1.658 -1.658 -1.658", "Nb 1.627 -1.698 1.628", "Nb -1.701 1.626 1.627", "Nb 1.627 1.626 -1.701", "Nb 3.173 0.1 0.103", "Nb 0.097 3.174 0.099", "Nb 0.098 0.097 3.177", "Nb -3.282 -0.009 -0.012", "Nb -0.007 -3.283 -0.009", "Nb -0.011 -0.01 -3.287", "Nb 0.059 3.243 3.243", "Nb 3.244 3.244 0.061", "Nb 3.246 0.058 3.247"], "the atom and its nearest at the top, from its first site": ["Cr 0.826 0.826 0.826", "Nb 1.638 -1.716 1.638", "Nb 0.014 3.368 0.014", "Nb 3.371 0.015 0.016", "Nb -1.719 1.637 1.636", "Nb 1.637 1.636 -1.721", "Nb 0.015 0.016 3.373", "Nb 0.038 3.202 3.203", "Nb 1.614 -1.55 -1.551", "Nb -1.552 -1.551 1.614", "Nb -1.552 1.613 -1.552", "Nb 3.204 3.203 0.039", "Nb 3.204 0.039 3.204", "Nb 3.231 3.23 3.224", "Nb -1.579 -1.578 -1.572", "Nb 0.024 -3.328 0.022", "Nb 1.628 4.98 1.63", "Nb 1.633 1.631 4.981", "Nb 0.02 0.021 -3.328", "Nb -3.331 0.022 0.02", "Nb 4.983 1.63 1.632"]}, "run_times": ["r²SCAN relaxation of the perfect crystal (1 atoms): 4 s on 8 vCPUs (AMD EPYC).", "r²SCAN relaxations and nudged elastic band in the DFT code (63 atoms): 4,035 s on 16 vCPUs (AMD EPYC).", "r²SCAN single points along a jump, with their models in local orbitals, in the DFT code (63 atoms): 5,506 s on 16 vCPUs (Intel Xeon).", "PBEsol stresses of the perfect crystal, for its volume, in the DFT code (1 atoms): 7 s on 8 vCPUs (AMD EPYC).", "PBEsol single points along a jump, with their models in local orbitals, in the DFT code (63 atoms): 2,108 s on 16 vCPUs (AMD EPYC).", "RPBE stresses of the perfect crystal, for its volume, in the DFT code (1 atoms): 7 s on 8 vCPUs (AMD EPYC).", "RPBE single points along a jump, with their models in local orbitals, in the DFT code (63 atoms): 4,218 s on 16 vCPUs (Intel Xeon).", "r²SCAN residual resistivity in the DFT code (63 atoms): 289 s on 16 vCPUs (AMD EPYC)."]}